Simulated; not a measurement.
{"formula": "La2Rh3PtP4", "space_group": "P-4m2", "property": "magnetic ground state among collinear orders", "method": {"name": "r²SCAN", "program": "dft", "known_error": "On metals with no moment on V to Ni or in an f shell in our tests, it told rightly whether a magnet has a net moment or is an antiferromagnet in 4 of 7, gave moments to 7 of 18 that have no magnetic order, and made weak magnets' moments several times too large. Its competing phases and elements may have used any of our builds. Put on one zero, their energies agreed within 0.13 meV per atom in nine of ten, but about one magnetic run in fifty ended in another state."}, "notes": ["The moments are spins alone, and a site's is that within a sphere whose radius is about 0.4 of its atom's shortest bond.", "A label such as Rh1 counts that element's sites, in the structure's order.", "The values with spin–orbit coupling rest on a further run, with no atom moved and the spins started along c. All the others leave it out.", "The magnetic orders were compared without spin–orbit coupling, which is strong on Rh, and can change which is lowest."], "caution": "Some of these results are doubtful; see the notes after them.", "values": {"magnetic_order": "antiferromagnetic", "kind_of_order_is_decided_in_this_method": false, "net_moment_μB_per_formula_unit": 0.0, "site_moments_μB": {"Rh1": [0.48, -0.48], "Pt": [0.21, -0.21], "P3": [0.04, -0.04]}, "with_spin_orbit": {"sizes_of_spin_moments_μB": {"Rh": {"from": 0.0, "to": 0.43}, "Pt": 0.19}}, "without_it_on_the_same_k_points": {"sizes_of_spin_moments_μB": {"Rh": {"from": 0.0, "to": 0.48}, "Pt": 0.21}}, "list_of_orders": [{"order": "the ground state's order (spins opposed in none of the Rh1–Rh1 pairs at 4.23 Å and all at 9.61 Å)", "energy_meV_per_magnetic_atom": -3.3}, {"order": "parallel spins", "energy_meV_per_magnetic_atom": 0}, {"order": "spins opposed in all of the Rh1–Rh1 pairs at 4.23 Å and all at 9.61 Å (no moment on Pt)", "energy_meV_per_magnetic_atom": 10.2}, {"order": "spins opposed in all of the Rh1–Rh1 pairs at 4.23 Å and none at 9.61 Å (0.4 μB on Rh and no moment on Pt)", "energy_meV_per_magnetic_atom": 15.0}]}, "structure": {"cell": {"a": 4.231, "c": 9.608}, "sites": [["La", "2g", 0, 0.5, 0.2575], ["Rh", "1a", 0, 0, 0], ["Rh", "2g", 0, 0.5, 0.6086], ["Pt", "1b", 0.5, 0.5, 0], ["P", "1c", 0.5, 0.5, 0.5], ["P", "1d", 0, 0, 0.5], ["P", "2g", 0, 0.5, 0.8596]], "relaxed_in": "r²SCAN", "starting_structure": "a calculated one from the Alexandria database"}, "ground_state": {"method": "r²SCAN", "program": "dft", "energy_above_hull_meV_per_atom": 39}, "notes_on_the_results": {"notes": ["By their coarse meshes of k-points, the list's energies can be several meV off.", "The magnetic order is undecided, since the lowest states are too close to rank with confidence. One of them has a net moment of 0.8 μB per formula unit, and the values are for another. Spins are parallel out to 9.46 Å, and opposed in all of the Rh1–Rh1 pairs at 9.61 Å and in all at 10.50 Å. The spins form alternating (001) layers, 9.6 Å apart. DFT often gives a metal weak moments that the real one lacks, so this one's may not be real.", "This is the lowest state found from 11 collinear starts. The list's distances and energies, per magnetic atom, are from rougher runs with fewer k-points, on the structure relaxed from parallel spins. With the full k-points, and relaxed only where that promised a gain, this state lies 2.5 meV per magnetic atom below parallel spins. Relaxing this order promised next to no gain, so its structure is the one to which the parallel start relaxed. The list leaves out the state without moments, which lies at +18.1. The atoms that count as magnetic here are 1/3 of the Rh."]}}